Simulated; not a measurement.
{"formula": "Ba6Mg7H26", "space_group": "Immm", "property": "Seebeck coefficient against doping and temperature", "of": {"carriers": "holes"}, "method": {"name": "Boltzmann equation at a constant relaxation time, on r²SCAN's bands with spin–orbit coupling", "program": "The DFT code and BoltzTraP2 26.3.1", "known_error": "In our only tests with gaps over 1 eV in r²SCAN, on three oxides and TiCoSb, whose gaps reach 2.2 eV, it fell short of all 14 measured coefficients, typically by a third. Our checks add no k-points between the lines that a note describes, so a value can occasionally be off by several times what they show, above all where many bands cross near an edge, as in a supercell."}, "notes": ["Each mass is that of one parabolic band with as many holes and the same conductivity or Seebeck coefficient.", "The values without an axis are for grains of all orientations side by side.", "While one sign of carrier conducts, the coefficient depends on how the relaxation time changes with energy, and not on its length. The second set of values has scattering in proportion to the density of states, which in doped crystals missed measurements by more, nearly always falling short, and sometimes had the wrong sign.", "The highest power factor is sought among the dopings of 10¹⁷ to 10²¹ per cm³ that give the coefficient the carriers' own sign, and leave the Fermi level within 0.5 eV of the gap.", "Doping only moves the Fermi level in the static crystal's bands, which is crude at 10²¹ per cm³. Phonon drag and polarons are left out, and whether the crystal can be so doped or so heated isn't calculated.", "The remaining notes are on the crystal's structure and ground state.", "The gap in r²SCAN is typically 20 to 30% too narrow, by our tests."], "structure": {"cell": {"a": 5.779, "b": 11.901, "c": 14.907}, "sites": [["Ba", "4i", 0, 0, 0.144], ["Ba", "8l", 0, 0.2407, 0.3525], ["Mg", "2b", 0, 0.5, 0.5], ["Mg", "4f", 0.2546, 0.5, 0], ["Mg", "4g", 0, 0.2415, 0], ["Mg", "4j", 0.5, 0, 0.2813], ["H", "4i", 0, 0, 0.4108], ["H", "4j", 0.5, 0, 0.129], ["H", "4j", 0.5, 0, 0.4132], ["H", "8l", 0, 0.2244, 0.127], ["H", "8n", 0.2497, 0.1147, 0], ["H", "8n", 0.2645, 0.3378, 0], ["H", "16o", 0.2311, 0.3878, 0.2455]], "relaxed_in": "r²SCAN", "starting_structure": "a calculated one from the Materials Project"}, "values": {"net_doping_per_cm3": [1e+18, 1e+19, 1e+20, 1e+21], "seebeck_coefficient_microvolt_per_K": {"300 K": [634, 436, 238, 41], "600 K": [678, 480, 280, 73], "900 K": [701, 503, 303, 98]}, "seebeck_coefficient_with_scattering_by_density_of_states_microvolt_per_K": {"300 K": [640, 442, 250, 64], "600 K": [698, 500, 301, 86], "900 K": [713, 514, 314, 96]}, "seebeck_coefficient_by_axis_microvolt_per_K": {"a": {"300 K": [642, 444, 246, 43], "600 K": [682, 483, 283, 70], "900 K": [699, 500, 300, 87]}, "b": {"300 K": [630, 432, 235, 54], "600 K": [688, 489, 291, 97], "900 K": [724, 526, 328, 135]}, "c": {"300 K": [604, 405, 206, 20], "600 K": [652, 453, 254, 66], "900 K": [695, 497, 300, 128]}}, "conductivity_over_relaxation_time_1e18_per_ohm_m_s": {"300 K": [0.014, 0.14, 1.4, 11], "600 K": [0.012, 0.12, 1.2, 9.9], "900 K": [0.011, 0.11, 1.1, 8.9]}, "conductivity_over_relaxation_time_by_axis_1e18_per_ohm_m_s": {"a": {"300 K": [0.031, 0.31, 3.0, 26], "600 K": [0.027, 0.27, 2.7, 23], "900 K": [0.024, 0.24, 2.4, 20]}, "b": {"300 K": [0.0042, 0.042, 0.4, 3.2], "600 K": [0.0036, 0.036, 0.36, 3.3], "900 K": [0.0035, 0.035, 0.34, 3.3]}, "c": {"300 K": [0.0078, 0.077, 0.71, 3.4], "600 K": [0.0052, 0.052, 0.49, 3.2], "900 K": [0.0042, 0.042, 0.41, 3.2]}}, "fermi_level_below_the_valence_band_top_eV": {"300 K": [-0.14, -0.08, -0.01, 0.11], "600 K": [-0.32, -0.2, -0.07, 0.11], "900 K": [-0.5, -0.33, -0.14, 0.1]}, "conductivity_mass_in_electron_masses": {"300 K": [2.0, 2.0, 2.0, 2.6], "600 K": [2.3, 2.3, 2.4, 2.8], "900 K": [2.6, 2.6, 2.7, 3.1]}, "seebeck_mass_in_electron_masses": {"300 K": [3.0, 3.0, 2.9, 1.4], "600 K": [2.1, 2.1, 2.0, 1.3], "900 K": [1.7, 1.7, 1.6, 1.2]}, "highest_power_factor_over_relaxation_time_1e10_W_per_m_K2_s": {"300 K": 8.5, "600 K": 11, "900 K": 13}, "doping_at_that_power_factor_per_cm3": {"300 K": 2e+20, "600 K": 3e+20, "900 K": 4e+20}, "seebeck_coefficient_at_that_power_factor_microvolt_per_K": {"300 K": 179, "600 K": 189, "900 K": 192}, "gap_of_these_bands_eV": 3.54}, "ground_state": {"method": "r²SCAN", "program": "dft", "energy_above_hull_meV_per_atom": 0, "magnetic_order": "none"}, "notes_on_the_results": {"notes": ["The bands have a gap of 3.54 eV, against a gap of 3.55 eV without spin–orbit coupling.", "Within 0.3 eV of their top, the valence bands have maxima at a point near k = (0.43, 0.76, 0) (2 valleys). Here k is in the reciprocal axes of the conventional cell. Valleys with a barrier of under 15 meV between them count as one. Where two bands cross, the interpolation can make the crossing look like a valley.", "The sums count the calculated bands' states within 1.2 eV of the band edges, with BoltzTraP2's limit on the Fermi function's argument (fd._FD_XMAX) set to 60. For the second set, our script finds the mean squared velocity at each energy in bins of 0.005 meV, on up to eight randomly shifted k-meshes.", "BoltzTraP2 interpolated the bands from 855 k-points that symmetry leaves distinct, and misses further points near the edges by about 1 meV. The crystal's lattice planes lie up to 9.3 Å apart, so each k-point near a band edge was put on a line of 16 across the zone, at right angles to those planes. As a check, the sums were repeated with lines of half as many, with other random shifts. That changes the given tables of Seebeck coefficients and conductivities by 1% or less, with a coefficient's size taken as at least 86 μV/K and at most 500."]}, "run_times": {"this_property": ["r²SCAN+SOC single point with band energies, 3 runs (39 atoms, 24 k-points): from 24 s (bands at 20 k-points) to 1.7 min (bands at 129 k-points) on 16 vCPUs (AMD EPYC), summing to 3.5 min.", "r²SCAN+SOC single point with band energies, 3 runs (39 atoms, 24 k-points): from 2.9 min (bands at 214 k-points) to 11 min (bands at 213 k-points) on 16 vCPUs (Intel Xeon), summing to 19 min.", "BoltzTraP2, band interpolation and Boltzmann transport, 2 runs (39 atoms, 18 bands): 14 s (409 irreducible k-points) and 21 s (855 irreducible k-points) on 4 vCPUs (AMD EPYC).", "BoltzTraP2, band interpolation and search for valleys (39 atoms, 18 bands, 220 irreducible k-points): 2 s on 4 vCPUs (Intel Xeon).", "Together these used 5.9 vCPU-hours."]}}